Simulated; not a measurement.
{"formula": "SrSiO3", "space_group": "Pm-3m", "property": "point defect", "of": {"defect": "O vacancy"}, "method": {"name": "HSE06 supercell at one k-point, with the atoms held where r²SCAN left them after a search in PBEsol, and corrected for its size", "program": "VASP 6.6.1, with our DFT code for the band gap and the permittivities, and pydefect 0.10.1 for the correction", "known_error": "Seven anion vacancies' levels were 0.5 eV from measured ones on average."}, "notes": ["Charges from +2 to 0 were calculated, in a supercell of 80 atoms whose images lie 10.3 Å apart. There, at one mean-value k-point, away from Γ, VASP relaxed seven defect structures with PBEsol, and then, with r²SCAN, the best at each charge that the defect held. A relaxation stops, often at its first step in the second functional, once it is predicted to gain under 4 meV more in the first or 8 meV in the second, and that gain is counted. One that runs out of steps may have up to 50 meV left. The size correction (after Kumagai and Oba) uses a static permittivity of 21.", "The remaining notes are on the crystal's structure and ground state.", "The gap in r²SCAN is typically 20 to 30% too narrow, by our tests."], "caution": "Some of these results are doubtful; see the notes after them.", "values": {"host_band_gap_eV": 4.71, "stable_charges": [2, 1, 0], "further_charges_may_be_stable": true, "transition_levels": [{"charges": "+2/+1", "above_valence_band_eV": 3.37, "below_conduction_band_eV": 1.34}, {"charges": "+1/0", "above_valence_band_eV": 3.5, "below_conduction_band_eV": 1.21}]}, "structure": {"cell": {"a": 3.658}, "sites": [["Sr", "1a", 0, 0, 0], ["Si", "1b", 0.5, 0.5, 0.5], ["O", "3c", 0, 0.5, 0.5]], "relaxed_in": "r²SCAN", "starting_structure": "a calculated one from the Materials Project"}, "ground_state": {"method": "r²SCAN", "program": "our DFT code", "energy_above_hull_meV_per_atom": 278, "magnetic_order": "none"}, "notes_on_the_results": {"notes": ["VASP then ran HSE06 on three of the defect's structures and on the perfect cell, with the atoms held. Those are the states that were stable in r²SCAN or might become so, and the hybrid hasn't tested any other charge. The valence-band top is the perfect cell's highest level, moved by r²SCAN's step from its k-point to the true top, and the gap of 4.7 eV is HSE06's by our DFT code.", "As the Fermi level rises through the gap, the defect's charge goes from +2 to +1, then 0. (+2/+1) lies 3.37 eV above the valence-band top and 1.34 eV below the conduction-band bottom. (+1/0) lies 3.50 eV above the valence-band top and 1.21 eV below the conduction-band bottom. No negative state was found to be stable in the gap.", "Counting from the valence-band top, the study from r²SCAN's energies, in the same gap, has (+2/+1) at 3.33 eV; (+1/0) at 3.58 eV.", "At a charge of +2, its 2 nearest Si (at first 1.83 Å away) move about 0.3 Å outwards. At a charge of +1, with one unpaired electron and 52% of the atoms' spin on two Si and four O, its 2 nearest Si (at first 1.83 Å away) move about 0.15 Å outwards. At a charge of 0, its 2 nearest Si (at first 1.83 Å away) move about 0.05 Å outwards.", "No run was made at a negative charge, since the search stops where PBEsol shows no level of the defect's own for more electrons, so such a state isn't ruled out.", "The charge +1 is stable by only 0.06 eV, which is within this method's error, so it may not be stable at all. HSE06 often makes so wide a gap too narrow, by a few tenths of an eV or, in the widest, by over 2 eV, so levels may lie further from one edge or both than is given, and one just inside the true gap may be missed.", "The remaining notes are on the crystal's structure and ground state.", "The crystal lies 278 meV per atom above another structure of this formula, a measured one (COD 2006166) in space group C2/c."]}, "run_times": {"this_property": ["Our DFT code, r²SCAN single point (5 atoms, 256 k-points): 5 s on 4 vCPUs (Intel Xeon Platinum 8259CL).", "Our DFT code, HSE06 single point with band energies (5 atoms, 5×5×5 k-mesh, bands at 1 k-point): 6 s on 16 vCPUs (AMD EPYC).", "Our DFT code, r²SCAN single point with band energies (5 atoms, 500 k-points, bands at 4 k-points): 5 s on 4 vCPUs (AMD EPYC).", "Our DFT code, r²SCAN DFPT Γ-point phonons, permittivity and Born charges with their ground state (5 atoms, 256 k-points, further k-points of its own for the field's response): 11 s on 4 vCPUs (AMD EPYC).", "pydefect, finite-size charge corrections, 8 runs: 1 to 2 s each on 4 vCPUs, summing to 15 s.", "Its runs, timed or not, include those on the perfect crystal, and the semilocal search for the defect's structures."]}}